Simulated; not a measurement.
{"material": "amorphous SiO₂/largely crystalline HfO₂ with an oxide layer of 75% Al and 25% Hg", "family": "dipole layers between amorphous silica and largely crystalline hafnia", "design": {"dopant": "Al", "codopant": "Hg", "share": 25}, "added_cations_1e14_per_cm2": {"Al": 5.44, "Hg": 1.81}, "method": "Learned potentials made this structure. NEP89 quenched the two films, and PET-MAD relaxed them, and then, with every mass set to 25 u, melted the middle of the stack at 5000 K, held it at 3200 K for 4.5 ps, cooled it to 1400 K in 9 ps and then to 100 K, and relaxed it. r²SCAN at 500 eV (PAW, Γ point, dipole correction) then relaxed it for up to 12 steps, towards 0.12 eV/Å. Atoms tagged 0 stayed where the potentials put them, and those tagged 2 moved as one body. The undoped stacks' and crystalline oxides' values were calculated beforehand in the DFT code, with the same PAW files. A threshold shift is the vacuum step of a blank, which is the same stack with a layer of HfO₂, less this stack's.", "check_against_measurements": "This method missed its check: for six elements, differences between mean shifts were 0.32 V off, where 0.25 was allowed and predicting no change gives 0.44. That supports a large change's direction, and not its size. The other quantities are unchecked. Measured with Al alone, in other stacks: +40 mV for each 10¹⁴/cm² (Suarez-Segovia et al., IEEE Electron Device Letters), and +0.12 V for 0.56 nm of its oxide (Zheng et al., IEEE Transactions on Electron Devices, 2022). No measured shift was compared for Hg.", "limits": "There is no silicon channel, gate metal or fixed charge, and the layer was put at the interface by hand. The potentials have no explicit long-range electrostatics. PET-MAD's energies favour large dipoles more than r²SCAN's do, so it probably exaggerates differences between layers. The slab's free faces can set its gap. The melt's height is fixed by an assumed volume for each oxide, which the added thickness mostly repeats.", "note": "This is one small glass. Its step scatters from glass to glass by 0.6 to 1.2 V, depending on the layer, so only the mean of many is a prediction. A state's shares are as the DFT code divides it among the atoms, and another division would give other shares.", "zero_of_the_shifts": "The blank only adds HfO₂ to HfO₂, which should shift nothing, yet its vacuum step lies 0.26 ± 0.05 V from that of the stack with no layer, for an unknown cause. So the zero of these shifts is unsure by about that much, and those from the blank were mostly more negative than the measured ones.", "threshold_shift_of_all_cells_V": {"mean": -0.363, "standard_error": 0.088, "cells": 101, "mean_from_the_stack_with_no_layer": -0.082}, "r2SCAN": {"vacuum_step_hafnia_less_silica_eV": -1.359, "slab_gap_eV": 2.794, "highest_filled_state_shares": {"O": 0.94, "Si": 0.0, "Hf": 0.01, "Al": 0.04, "Hg": 0.01}, "lowest_empty_state_shares": {"O": 0.5, "Si": 0.05, "Hf": 0.01, "Al": 0.02, "Hg": 0.42}, "threshold_shift_V": -0.463, "largest_force_left_eV_per_angstrom": 0.11, "dopants": {"Al": {"effective_coordination_number": 4.4, "oxygen_bond_angstrom": 1.817, "share_of_its_oxygens_on_Si": 0.3, "share_of_its_oxygens_on_Hf": 0.55}, "Hg": {"effective_coordination_number": 2.03, "oxygen_bond_angstrom": 2.01, "share_of_its_oxygens_on_Si": 0.75, "share_of_its_oxygens_on_Hf": 0.0}}, "Si_O_Si_bridges": 43, "oxygens_on_one_Si": 10, "O_O_bonds": 0}, "structure_from_the_learned_potentials": {"cell_angstrom": [10.5, 10.5, 29.0], "elements": "O O Si O O O O O O Si Si Si Si O O Si O Si O O O Si Si O O Si O O Si O O O O Si O Si Si O O Si O O O O O O O O Si O O O Si O O O O Si Si Si Si O Si Si O O O O O Si O O Hf O O Hf O Hf Hf O O O Hf Hf O O Hf O Hf O Hf O O O Hf O Hf O O O O O Hf O O O O O O O O O O O O O O O O Hf O O Hf Hf O O O Hf O O Hf Hf O O O Hf O O Hf Hf O Hf Hf Hf Al O O O Al Al O O Al O O Al O O Hg O Al Hg O", "tags": "1100100101001000111011101110101010011110011010010110010101100001001110102121212121212111222222121111122122221112111121111112112222112222122121221111111111111111111", "positions_angstrom": [[1.012, 4.624, 12.844], [4.304, 8.714, 10.092], [0.344, 5.976, 6.426], [9.718, 9.804, 5.615], [2.978, 2.159, 9.179], [4.152, 6.838, 8.113], [7.251, 0.693, 5.499], [9.487, 4.759, 11.057], [0.529, 8.757, 7.733], [6.595, 9.276, 13.144], [0.458, 9.596, 9.105], [3.5, 6.407, 6.686], [5.23, 4.366, 12.012], [6.832, 5.11, 6.976], [0.654, 3.058, 8.158], [5.507, 4.121, 6.845], [7.034, 10.314, 9.958], [9.074, 8.406, 11.403], [7.697, 5.481, 9.302], [6.113, 8.684, 8.119], [2.772, 0.097, 11.605], [4.442, 2.823, 9.567], [8.046, 5.493, 10.868], [4.323, 5.068, 6.229], [10.425, 7.898, 12.114], [2.984, 9.118, 11.002], [5.077, 3.099, 13.125], [5.189, 3.599, 8.353], [1.321, 2.11, 9.257], [5.562, 2.706, 5.973], [6.789, 4.739, 11.637], [8.28, 10.356, 7.702], [5.804, 10.473, 12.297], [6.818, 10.139, 8.385], [4.544, 0.043, 5.583], [0.078, 1.424, 14.93], [8.514, 2.041, 13.149], [5.81, 7.905, 12.761], [9.619, 9.191, 10.04], [5.759, 1.071, 6.136], [3.595, 9.379, 7.733], [4.476, 5.68, 12.519], [5.401, 1.729, 10.324], [9.48, 6.137, 7.356], [9.289, 0.904, 14.073], [8.721, 3.647, 7.706], [3.735, 7.748, 5.724], [1.707, 8.997, 10.001], [0.486, 8.895, 6.099], [0.959, 2.87, 10.666], [8.276, 5.618, 17.775], [1.92, 6.02, 6.904], [4.563, 8.34, 8.537], [9.846, 2.736, 12.607], [1.916, 9.595, 5.654], [4.296, 3.921, 10.752], [0.292, 7.362, 5.53], [4.38, 7.203, 12.988], [6.504, 0.817, 11.092], [8.717, 0.44, 6.231], [3.476, 9.358, 6.105], [0.119, 4.393, 5.947], [10.071, 3.192, 6.942], [0.129, 3.816, 11.745], [9.642, 1.796, 6.229], [0.574, 0.648, 8.729], [3.162, 8.038, 12.261], [2.767, 4.651, 15.524], [7.725, 1.594, 11.789], [8.234, 5.179, 7.843], [8.178, 7.068, 11.158], [5.866, 0.78, 7.732], [6.646, 5.942, 21.974], [6.664, 5.727, 19.844], [4.898, 7.055, 21.683], [6.766, 7.008, 18.168], [6.645, 4.569, 23.446], [4.887, 4.448, 19.331], [1.399, 3.278, 23.074], [8.177, 0.45, 17.86], [3.148, 4.569, 23.445], [6.599, 0.46, 19.802], [8.398, 8.528, 23.07], [0.978, 4.68, 14.882], [1.4, 9.783, 21.488], [1.553, 8.693, 15.577], [8.346, 4.294, 19.346], [10.049, 5.622, 19.77], [3.146, 5.942, 21.972], [3.147, 9.819, 23.446], [10.148, 0.695, 21.97], [10.147, 4.571, 23.447], [3.148, 2.128, 23.501], [6.648, 7.378, 23.499], [1.637, 9.598, 19.349], [1.399, 4.533, 21.491], [10.116, 6.552, 17.736], [5.778, 8.707, 17.345], [5.216, 5.717, 17.737], [3.758, 9.875, 15.647], [4.905, 0.476, 17.841], [8.396, 4.533, 21.492], [8.398, 3.278, 23.074], [0.994, 7.897, 18.561], [10.148, 2.13, 23.498], [3.147, 7.378, 23.497], [4.898, 1.807, 21.684], [10.148, 7.381, 23.498], [1.589, 0.95, 14.494], [2.141, 0.062, 17.665], [6.46, 9.573, 14.703], [8.396, 9.783, 21.486], [10.01, 3.03, 19.624], [10.21, 0.138, 19.562], [6.026, 1.56, 15.904], [3.223, 0.446, 19.888], [8.397, 7.058, 21.683], [3.178, 5.748, 19.815], [8.709, 8.086, 18.16], [6.565, 1.858, 17.973], [6.622, 8.356, 19.717], [6.592, 3.209, 19.533], [9.914, 1.668, 18.004], [6.647, 0.692, 21.974], [3.137, 3.205, 19.757], [3.33, 8.386, 19.302], [10.147, 9.821, 23.44], [1.399, 8.528, 23.07], [4.897, 9.78, 21.489], [1.399, 1.81, 21.683], [8.253, 9.641, 19.346], [1.282, 4.104, 19.44], [4.898, 4.531, 21.488], [6.648, 2.128, 23.5], [6.648, 9.819, 23.445], [4.898, 8.526, 23.073], [5.555, 4.565, 15.396], [8.397, 1.809, 21.683], [3.147, 0.692, 21.974], [3.234, 1.795, 18.327], [1.397, 7.058, 21.682], [5.009, 9.531, 19.284], [10.147, 5.943, 21.974], [4.898, 3.277, 23.072], [4.245, 5.505, 16.044], [1.367, 2.55, 17.99], [0.054, 2.994, 15.338], [7.613, 2.959, 14.063], [5.502, 10.191, 16.079], [3.268, 8.171, 15.712], [8.094, 9.235, 12.452], [10.476, 6.135, 15.808], [6.054, 3.045, 14.803], [4.752, 3.027, 17.832], [1.381, 5.444, 18.001], [2.566, 6.85, 18.524], [0.055, 0.597, 16.356], [3.289, 6.957, 16.925], [3.712, 1.544, 12.625], [8.363, 2.926, 17.695], [1.922, 10.409, 15.904], [0.612, 8.315, 13.865], [4.046, 7.094, 14.585]]}, "structure_after_r2SCAN": {"cell_angstrom": [10.5, 10.5, 29.0], "elements": "O O Si O O O O O O Si Si Si Si O O Si O Si O O O Si Si O O Si O O Si O O O O Si O Si Si O O Si O O O O O O O O Si O O O Si O O O O Si Si Si Si O Si Si O O O O O Si O O Hf O O Hf O Hf Hf O O O Hf Hf O O Hf O Hf O Hf O O O Hf O Hf O O O O O Hf O O O O O O O O O O O O O O O O Hf O O Hf Hf O O O Hf O O Hf Hf O O O Hf O O Hf Hf O Hf Hf Hf Al O O O Al Al O O Al O O Al O O Hg O Al Hg O", "tags": "1100100101001000111011101110101010011110011010010110010101100001001110102121212121212111222222121111122122221112111121111112112222112222122121221111111111111111111", "positions_angstrom": [[1.047, 4.676, 12.814], [4.311, 8.741, 10.082], [0.344, 5.976, 6.426], [9.718, 9.804, 5.615], [2.962, 2.165, 9.151], [4.152, 6.838, 8.113], [7.251, 0.693, 5.499], [9.422, 4.742, 11.136], [0.529, 8.757, 7.733], [6.645, 9.397, 13.057], [0.458, 9.596, 9.105], [3.5, 6.407, 6.686], [5.144, 4.486, 11.916], [6.832, 5.11, 6.976], [0.654, 3.058, 8.158], [5.507, 4.121, 6.845], [7.029, 10.362, 9.949], [9.062, 8.402, 11.36], [7.714, 5.468, 9.298], [6.113, 8.684, 8.119], [2.804, 0.216, 11.479], [4.399, 2.859, 9.544], [8.011, 5.517, 10.867], [4.323, 5.068, 6.229], [10.35, 7.777, 12.087], [2.993, 9.211, 10.954], [5.01, 3.239, 13.034], [5.189, 3.599, 8.353], [1.311, 2.109, 9.254], [5.562, 2.706, 5.973], [6.706, 4.816, 11.574], [8.28, 10.356, 7.702], [5.866, 10.639, 12.275], [6.818, 10.139, 8.385], [4.544, 0.043, 5.583], [0.018, 1.561, 14.724], [8.492, 2.178, 13.049], [5.836, 8.057, 12.615], [9.622, 9.199, 10.022], [5.759, 1.071, 6.136], [3.595, 9.379, 7.733], [4.413, 5.842, 12.344], [5.392, 1.81, 10.303], [9.48, 6.137, 7.356], [9.127, 1.024, 14.047], [8.721, 3.647, 7.706], [3.735, 7.748, 5.724], [1.701, 9.013, 10.002], [0.486, 8.895, 6.099], [0.946, 2.904, 10.648], [8.358, 5.971, 17.486], [1.92, 6.02, 6.904], [4.563, 8.34, 8.537], [9.965, 2.732, 12.669], [1.916, 9.595, 5.654], [4.198, 3.988, 10.688], [0.292, 7.362, 5.53], [4.419, 7.347, 12.858], [6.533, 0.933, 11.031], [8.717, 0.44, 6.231], [3.476, 9.358, 6.105], [0.119, 4.393, 5.947], [10.071, 3.192, 6.942], [0.15, 3.85, 11.741], [9.642, 1.796, 6.229], [0.574, 0.648, 8.729], [3.153, 8.192, 12.249], [2.804, 4.868, 15.402], [7.783, 1.744, 11.646], [8.234, 5.179, 7.843], [8.123, 7.102, 11.104], [5.866, 0.78, 7.732], [6.736, 6.295, 21.669], [6.75, 6.077, 19.552], [4.988, 7.409, 21.378], [6.855, 7.358, 17.899], [6.735, 4.922, 23.141], [4.974, 4.784, 19.035], [1.489, 3.632, 22.769], [8.272, 0.82, 17.536], [3.238, 4.922, 23.14], [6.69, 0.812, 19.487], [8.488, 8.882, 22.765], [1.002, 4.778, 14.834], [1.49, 10.137, 21.182], [1.647, 8.917, 15.354], [8.409, 4.637, 19.044], [10.111, 5.983, 19.471], [3.236, 6.295, 21.667], [3.237, 10.172, 23.141], [10.238, 1.049, 21.665], [10.237, 4.925, 23.142], [3.238, 2.482, 23.196], [6.738, 7.731, 23.194], [1.694, 9.979, 19.045], [1.489, 4.886, 21.185], [10.184, 6.907, 17.481], [5.784, 9.006, 17.119], [5.33, 6.028, 17.448], [3.814, 10.156, 15.336], [4.975, 0.783, 17.563], [8.486, 4.887, 21.186], [8.488, 3.631, 22.769], [1.053, 8.252, 18.305], [10.238, 2.483, 23.193], [3.237, 7.731, 23.192], [4.988, 2.16, 21.379], [10.238, 7.734, 23.193], [1.54, 1.199, 14.218], [2.27, 0.392, 17.362], [6.529, 9.705, 14.607], [8.486, 10.136, 21.181], [10.078, 3.38, 19.248], [10.3, 0.506, 19.238], [6.073, 1.813, 15.639], [3.297, 0.802, 19.592], [8.487, 7.411, 21.378], [3.263, 6.088, 19.526], [8.784, 8.448, 17.855], [6.649, 2.181, 17.72], [6.729, 8.716, 19.44], [6.667, 3.548, 19.267], [9.986, 2.096, 17.565], [6.737, 1.046, 21.668], [3.233, 3.548, 19.452], [3.384, 8.739, 19.053], [10.237, 10.175, 23.135], [1.489, 8.882, 22.765], [4.987, 10.133, 21.184], [1.489, 2.163, 21.378], [8.363, 10.023, 19.026], [1.374, 4.425, 19.149], [4.988, 4.884, 21.183], [6.738, 2.481, 23.195], [6.738, 10.172, 23.14], [4.988, 8.879, 22.767], [5.573, 4.831, 15.118], [8.487, 2.162, 21.377], [3.237, 1.046, 21.669], [3.33, 2.133, 18.025], [1.487, 7.411, 21.376], [5.078, 9.847, 19.019], [10.237, 6.297, 21.669], [4.988, 3.63, 22.767], [4.305, 5.797, 15.81], [1.473, 2.885, 17.692], [-0.032, 3.074, 15.406], [7.634, 3.23, 13.843], [5.535, 10.482, 15.87], [3.368, 8.444, 15.502], [8.139, 9.311, 12.378], [10.533, 6.328, 15.559], [6.078, 3.298, 14.598], [4.853, 3.354, 17.54], [1.44, 5.783, 17.743], [2.616, 7.213, 18.294], [0.13, 0.686, 16.124], [3.358, 7.252, 16.724], [3.69, 1.65, 12.575], [8.372, 3.304, 17.376], [1.946, 10.653, 15.635], [0.626, 8.367, 13.744], [4.158, 7.273, 14.462]]}, "run_times": ["melt and quench of 2 cells with the learned potential PET-MAD, 64 runs (163 atoms): 2,232 to 5,127 s each on 4 vCPUs (AMD EPYC, Intel Xeon).", "r²SCAN relaxation, 123 runs (163 atoms): 96 to 1,731 s each on 16 vCPUs (AMD EPYC, Intel Xeon).", "HSE06 single point, 3 runs (163 atoms): 412 to 767 s each on 16 vCPUs (AMD EPYC, Intel Xeon)."]}